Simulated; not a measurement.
{"subject": "Diffusion of In along the Σ7 (21-30)[0001] symmetric tilt boundary of Ru (hcp)", "series": ["Solutes and the host's own atoms diffusing along the Σ7 (21-30)[0001] symmetric tilt boundary of Ru (hcp), in which the moving element changes", "Diffusion of In along grain boundaries of Ru (hcp), in which the boundary changes", "Diffusion of In along the Σ7 (21-30)[0001] symmetric tilt boundary of metals, in which the host changes"], "method": "Plane-wave PAW r²SCAN, at a cutoff of 450 eV, with no spin–orbit coupling, zero-point energy, tunnelling or entropy. The periodic cell has 108 sites and one defect, 8.3 Å from its images. Its size is fixed, as are the atoms at its second boundary, 12.2 Å away. The perfect crystal's cell has 96 sites, and meshes that are about as dense. A learned potential proposed the defect's forms and the hops between them, some of several atoms at once, within about 4.5 Å of the boundary. An optimiser of ours then relaxed on r²SCAN's forces the forms that might be lowest, and the forms and saddles of the lowest routes, aiming at 0.03 eV/Å, on 6 k-points and with a Gaussian smearing of 0.25 eV. Those runs had no spin. It passed by those of the host's hops that the potential, corrected by the case's DFT results, put about 0.3 eV or more under their route's top. For some lesser hop it found only a path that stays under the route's top, and no saddle. Hops in which atoms pass from site to site in a ring round the cell were left out. Each relaxed hop was traced from end to end, in steps that move no atom by more than about 1 Å, so a short one may have no points but its ends and its top. No frequencies were calculated. Each energy is a single point on 39 k-points, with a search for lower electronic states, extrapolated from a smearing of 0.15 eV. There the program solves a few k-points and interpolates to the rest, and the search's trials take a coarser mesh. The other methods are such single points on r²SCAN's deciding structures, on 39 k-points, scaled to their own volume of Ru: PBEsol (360 eV, lengths × 0.9954) and RPBE (360 eV, lengths × 1.0116). Lengths, charges and moments are r²SCAN's. A route is a chain of hops that carries In on without end, at least partly along the named direction, and its migration barrier is its highest point over that defect's lowest form. A guest and its vacancy or extra atom travel together, within about half the cell's width, so routes on which they part are left out. Each activation energy counts from the lowest state in its own cell, so where the boundary binds the mover it can have a higher one than the crystal and still carry more. An activation energy adds the cost of forming that defect from the lowest state of In in the same cell, with the host's atoms taken from or given to the perfect crystal.", "known_errors": "In random cases without a gap, a second search, twice as hard and on another potential, changed the easiest direction's value by 0.03 eV on average (2% of the mean value), and by over 0.1 eV in 4 of 32, and the other direction's by 0.02 eV on average (1% of the mean value), and by over 0.1 eV in 3 of 32. In tests, mostly of metals' grain boundaries, a new search in a cell of about twice the area changed the easiest direction's value by 0.15 eV on average (8% of the mean value), and by over 0.1 eV in 7 of 12, and the other direction's by 0.13 eV on average (6% of the mean value), and by over 0.1 eV in 3 of 11. One ordered boundary or interface at 0 K isn't a real one, which is more disordered and has many routes.", "lab_check": "This sort missed its lab check, of activation energies in metals. Differences between guests in one metal were off by 0.41 eV, or 148% of their measured size. Differences between metals' self-diffusion were off by 0.50 eV, or 54% of their measured size. Most guests' measurements are of the triple product, which includes segregation, and were compared with the route's top over the guest in the perfect crystal. The median of three of our higher-energy boundaries stood for a polycrystal. Each was taken in its easiest direction, though a real polycrystal needs the harder ones too.", "clean_boundary": {"method": "r²SCAN", "crystal": "hcp", "sigma": 7, "disorientation_deg": 21.79, "energy_J_m2": 1.841, "excess_volume_A": 0.29, "work_of_separation_J_m2": 5.22, "roomiest_hole_radius_A": 2.02, "roomiest_hole_radius_in_the_bulk_A": 1.89, "repeat_in_coincidence_cells": 1, "found_by": "A search of 1,330 trials on interatomic potentials, ranked by the learned PET-MAD, varied the grains' slide, the boundary's number of atoms and its repeat, at the crystal's composition. r²SCAN relaxed the lowest candidates, and this is the lowest of those that ended soundly, or the simplest that ties with it."}, "doubts": ["Some of these results are doubtful; see the notes after them."], "in_the_perfect_crystal": [{"defect": "In on a site", "searched": {"PET-MAD": {"starts": 5, "forms": 1}, "r²SCAN": {"forms": 1}}, "forms": [{"form": "A", "In": {"neighbours_A": {"Ru": [2.72, 2.72, 2.72, 2.72, 2.72, 2.72, 2.76, 2.76, 2.76, 2.76, 2.77, 2.77]}, "next_atom_beyond_those_A": 3.78, "Voronoi_volume_A3": 14.6, "from_the_nearest_Ru_site_A": 0.0, "Bader_charge_e": 0.59}, "over_the_lowest_form_eV": {"r²SCAN": 0.0}}], "lowest_form_over_the_lowest_state_of_In_here_eV": {"r²SCAN": 0.0, "PBEsol": 0.0, "RPBE": 0.0}}, {"defect": "In in place of Ru, with one Ru vacancy", "searched": {"PET-MAD": {"starts": 40, "forms": 9, "paths": 34}, "r²SCAN": {"forms": 3, "paths": 3, "further_tops_looked_at": 1}}, "forms": [{"form": "A", "In": {"neighbours_A": {"Ru": [2.67, 2.67, 2.7, 2.7, 2.76, 2.76, 2.77, 2.82, 2.82, 2.83, 2.83]}, "next_atom_beyond_those_A": 3.67, "Voronoi_volume_A3": 16.2, "from_the_nearest_Ru_site_A": 0.16, "Bader_charge_e": 0.57}, "emptiest_Ru_site_before_it_was_emptied": {"neighbours_A": {"Ru": [2.64, 2.64, 2.64, 2.64, 2.64, 2.64, 2.7, 2.7, 2.7, 2.7, 2.7, 2.7]}, "next_atom_beyond_those_A": 3.78, "Voronoi_volume_A3": 13.5}, "nearest_atom_to_that_site_now_A": 2.48, "In_to_that_A": 2.48, "over_the_lowest_form_eV": {"r²SCAN": 0.0}}, {"form": "B", "In": {"neighbours_A": {"Ru": [2.68, 2.68, 2.71, 2.71, 2.71, 2.73, 2.77, 2.77, 2.81, 2.82, 2.91]}, "next_atom_beyond_those_A": 3.66, "Voronoi_volume_A3": 16.0, "from_the_nearest_Ru_site_A": 0.14, "Bader_charge_e": 0.55}, "emptiest_Ru_site_before_it_was_emptied": {"neighbours_A": {"Ru": [2.64, 2.64, 2.64, 2.64, 2.64, 2.64, 2.7, 2.7, 2.7, 2.7, 2.7, 2.7]}, "next_atom_beyond_those_A": 3.78, "Voronoi_volume_A3": 13.5}, "nearest_atom_to_that_site_now_A": 2.57, "In_to_that_A": 2.57, "over_the_lowest_form_eV": {"r²SCAN": 0.08}}], "lowest_form_over_the_lowest_state_of_In_here_eV": {"r²SCAN": 2.29, "PBEsol": 2.49, "RPBE": 2.14}, "main_hops": [{"hop": 1, "between_forms": ["B", "B"], "atoms_that_move_A": [["In", 2.43]], "In_at_the_top": {"neighbours_A": {"Ru": [2.48, 2.53, 2.53, 2.59, 2.91, 2.91, 2.91, 2.91]}, "next_atom_beyond_those_A": 3.49, "Voronoi_volume_A3": 17.8, "Bader_charge_e": 0.62}, "top_over_its_two_ends_eV": {"r²SCAN": [0.97, 0.97]}, "top_over_the_lowest_form_eV": {"r²SCAN": 1.05}}, {"hop": 2, "between_forms": ["B", "one that isn't listed"], "atoms_that_move_A": [["Ru", 2.6]], "Ru_at_the_top": {"neighbours_A": {"Ru": [2.39, 2.44, 2.44, 2.53, 2.79, 2.79, 2.84, 2.84]}, "next_atom_beyond_those_A": 3.44, "Voronoi_volume_A3": 16.8, "Bader_charge_e": 0.07}, "top_over_the_lowest_form_eV": {"r²SCAN": 2.45}}, {"hop": 3, "between_forms": ["B", "B"], "atoms_that_move_A": [["Ru", 2.8]], "Ru_at_the_top": {"neighbours_A": {"Ru": [2.34, 2.48, 2.48, 2.79, 2.79, 2.79, 2.79], "In": [2.63]}, "next_atom_beyond_those_A": 3.43, "Voronoi_volume_A3": 16.9, "Bader_charge_e": 0.0}, "top_over_its_two_ends_eV": {"r²SCAN": [2.39, 2.39]}, "top_over_the_lowest_form_eV": {"r²SCAN": 2.47}}], "lowest_route_in_any_direction": {"hops_in_a_repeat": 5, "repeat_A": 2.7, "highest_hop": 3, "migration_barrier_eV": {"r²SCAN": 2.47, "PBEsol": 2.56, "RPBE": 2.29}}}, {"defect": "In as an interstitial, or on a site beside an interstitial Ru atom", "not_calculated": "The learned potential put this defect's forms, and any routes that it found, over 1 eV above another's."}], "at_the_boundary": [{"defect": "In on a site", "searched": {"PET-MAD": {"starts": 35, "forms": 19}, "r²SCAN": {"forms": 1}}, "forms": [{"form": "A", "In": {"height_A": 0.67, "neighbours_A": {"Ru": [2.73, 2.77, 2.78, 2.89, 2.89, 2.92, 2.92, 2.96, 2.97, 3.01, 3.01, 3.27, 3.35, 3.42, 3.51, 3.53, 3.53]}, "next_atom_beyond_those_A": 4.28, "Voronoi_volume_A3": 17.7, "from_the_nearest_Ru_site_A": 0.35, "Bader_charge_e": 0.63}, "over_the_lowest_form_eV": {"r²SCAN": 0.0}}], "lowest_form_over_the_lowest_state_of_In_here_eV": {"r²SCAN": 0.0, "PBEsol": 0.0, "RPBE": 0.0}}, {"defect": "In in place of Ru, with one Ru vacancy", "searched": {"PET-MAD": {"starts": 292, "forms": 253, "paths": 491}, "r²SCAN": {"forms": 22, "paths": 10, "further_tops_looked_at": 8}}, "forms": [{"form": "A", "In": {"height_A": 0.7, "neighbours_A": {"Ru": [2.84, 2.86, 2.86, 2.89, 2.89, 2.9, 2.9, 2.94, 3.05, 3.11, 3.29, 3.33]}, "next_atom_beyond_those_A": 3.58, "Voronoi_volume_A3": 19.2, "from_the_nearest_Ru_site_A": 0.6, "Bader_charge_e": 0.56}, "emptiest_Ru_site_before_it_was_emptied": {"height_A": 0.61, "neighbours_A": {"Ru": [2.38, 2.41, 2.55, 2.62, 2.62, 2.65, 2.65, 2.69, 2.91, 3.07, 3.07]}, "next_atom_beyond_those_A": 3.51, "Voronoi_volume_A3": 14.0}, "nearest_atom_to_that_site_now_A": 1.88, "In_to_that_A": 1.88, "over_the_lowest_form_eV": {"r²SCAN": 0.0}}, {"form": "B", "In": {"height_A": 0.84, "neighbours_A": {"Ru": [2.55, 2.68, 2.68, 2.75, 2.79, 2.86, 2.86, 2.93, 2.93, 3.03, 3.08, 3.17]}, "next_atom_beyond_those_A": 3.43, "Voronoi_volume_A3": 16.2, "from_the_nearest_Ru_site_A": 0.22, "Bader_charge_e": 0.53}, "emptiest_Ru_site_before_it_was_emptied": {"height_A": 0.61, "neighbours_A": {"Ru": [2.38, 2.41, 2.55, 2.62, 2.62, 2.65, 2.65, 2.69, 2.91, 3.07, 3.07]}, "next_atom_beyond_those_A": 3.51, "Voronoi_volume_A3": 14.0}, "nearest_atom_to_that_site_now_A": 2.12, "In_to_that_A": 4.8, "over_the_lowest_form_eV": {"r²SCAN": 1.12}}, {"form": "C", "In": {"height_A": 0.75, "neighbours_A": {"Ru": [2.69, 2.7, 2.71, 2.79, 2.83, 2.83, 2.85, 2.86, 2.91, 2.94, 2.95, 3.13]}, "next_atom_beyond_those_A": 3.74, "Voronoi_volume_A3": 16.2, "from_the_nearest_Ru_site_A": 0.28, "Bader_charge_e": 0.51}, "emptiest_Ru_site_before_it_was_emptied": {"height_A": 0.61, "neighbours_A": {"Ru": [2.38, 2.41, 2.55, 2.62, 2.62, 2.65, 2.65, 2.69, 2.91, 3.07, 3.07]}, "next_atom_beyond_those_A": 3.51, "Voronoi_volume_A3": 14.0}, "nearest_atom_to_that_site_now_A": 1.85, "In_to_that_A": 4.1, "over_the_lowest_form_eV": {"r²SCAN": 1.31}}, {"form": "D", "In": {"height_A": 1.89, "neighbours_A": {"Ru": [2.53, 2.62, 2.68, 2.7, 2.72, 2.73, 2.73, 2.81, 2.85, 2.97]}, "next_atom_beyond_those_A": 3.63, "Voronoi_volume_A3": 16.3, "from_the_nearest_Ru_site_A": 0.16, "Bader_charge_e": 0.53}, "emptiest_Ru_site_before_it_was_emptied": {"height_A": 0.61, "neighbours_A": {"Ru": [2.38, 2.41, 2.55, 2.62, 2.62, 2.65, 2.65, 2.69, 2.91, 3.07, 3.07]}, "next_atom_beyond_those_A": 3.51, "Voronoi_volume_A3": 14.0}, "nearest_atom_to_that_site_now_A": 2.13, "In_to_that_A": 2.47, "over_the_lowest_form_eV": {"r²SCAN": 1.42}}, {"form": "E", "In": {"height_A": 2.2, "neighbours_A": {"Ru": [2.71, 2.71, 2.74, 2.74, 2.84, 2.88, 3.01, 3.01, 3.02, 3.02, 3.19, 3.19, 3.27]}, "next_atom_beyond_those_A": 3.56, "Voronoi_volume_A3": 18.0, "from_the_nearest_Ru_site_A": 0.64, "Bader_charge_e": 0.6}, "emptiest_Ru_site_before_it_was_emptied": {"height_A": 1.97, "neighbours_A": {"Ru": [2.56, 2.6, 2.62, 2.62, 2.63, 2.63, 2.63, 2.65, 2.65, 2.65, 2.9]}, "next_atom_beyond_those_A": 3.69, "Voronoi_volume_A3": 13.7}, "nearest_atom_to_that_site_now_A": 2.13, "In_to_that_A": 2.13, "over_the_lowest_form_eV": {"r²SCAN": 1.42}}, {"form": "F", "In": {"height_A": 0.83, "neighbours_A": {"Ru": [2.64, 2.65, 2.72, 2.74, 2.84, 2.9, 3.08, 3.2, 3.22, 3.23]}, "next_atom_beyond_those_A": 3.34, "Voronoi_volume_A3": 19.3, "from_the_nearest_Ru_site_A": 0.5, "Bader_charge_e": 0.52}, "emptiest_Ru_site_before_it_was_emptied": {"height_A": 0.81, "neighbours_A": {"Ru": [2.59, 2.59, 2.64, 2.64, 2.65, 2.71, 2.71, 2.72, 2.83, 2.88, 2.9, 2.91]}, "next_atom_beyond_those_A": 3.82, "Voronoi_volume_A3": 14.3}, "nearest_atom_to_that_site_now_A": 2.14, "In_to_that_A": 2.14, "over_the_lowest_form_eV": {"r²SCAN": 1.9}}], "main_hops": [{"hop": 1, "between_forms": ["C", "F"], "atoms_that_move_A": [["Ru", 1.92], ["In", 1.89]], "In_at_the_top": {"height_A": 0.73, "neighbours_A": {"Ru": [2.59, 2.59, 2.65, 2.72]}, "next_atom_beyond_those_A": 3.01, "Voronoi_volume_A3": 19.9, "Bader_charge_e": 0.56}, "top_over_its_two_ends_eV": {"r²SCAN": [0.71, 0.12]}, "top_over_the_lowest_form_eV": {"r²SCAN": 2.02}}, {"hop": 2, "between_forms": ["F", "B"], "atoms_that_move_A": [["Ru", 2.49], ["Ru", 2.22]], "Ru_at_the_top": {"height_A": 0.87, "neighbours_A": {"Ru": [2.32, 2.52, 2.52, 2.55, 2.8], "In": [2.94]}, "next_atom_beyond_those_A": 3.06, "Voronoi_volume_A3": 16.8, "Bader_charge_e": -0.01}, "top_over_its_two_ends_eV": {"r²SCAN": [0.69, 1.46]}, "top_over_the_lowest_form_eV": {"r²SCAN": 2.58}}, {"hop": 3, "between_forms": ["one that isn't listed", "D"], "atoms_that_move_A": [["Ru", 2.82]], "Ru_at_the_top": {"height_A": 1.02, "neighbours_A": {"Ru": [2.39, 2.42, 2.56, 2.57, 2.7, 2.78], "In": [2.56]}, "next_atom_beyond_those_A": 3.09, "Voronoi_volume_A3": 16.5, "Bader_charge_e": -0.06}, "top_over_the_lowest_form_eV": {"r²SCAN": 3.52}}, {"hop": 4, "between_forms": ["E", "D"], "atoms_that_move_A": [["Ru", 2.79], ["Ru", 2.26], ["In", 2.15]], "In_at_the_top": {"height_A": 2.0, "neighbours_A": {"Ru": [2.57, 2.65, 2.67, 2.71, 2.72, 2.77, 2.78, 2.88, 2.91, 2.96, 3.16]}, "next_atom_beyond_those_A": 3.71, "Voronoi_volume_A3": 16.1, "Bader_charge_e": 0.52}, "top_over_its_two_ends_eV": {"r²SCAN": [2.16, 2.17]}, "top_over_the_lowest_form_eV": {"r²SCAN": 3.59}}], "lowest_route_along_[0001]": {"hops_in_a_repeat": 8, "repeat_A": {"[0001]": 4.26, "[4-510]": 0.0}, "highest_hop": 2, "migration_barrier_eV": {"r²SCAN": 2.58, "PBEsol": 2.74, "RPBE": 2.44}}, "lowest_route_along_[4-510]": {"hops_in_a_repeat": 16, "repeat_A": {"[0001]": 4.26, "[4-510]": 7.15}, "highest_hop": 4, "migration_barrier_eV": {"r²SCAN": 3.59, "PBEsol": 3.78, "RPBE": 3.38}}}, {"defect": "In as an interstitial, or on a site beside an interstitial Ru atom", "searched": {"PET-MAD": {"starts": 209, "forms": 136, "paths": 1806}, "r²SCAN": {"forms": 27, "paths": 19, "further_tops_looked_at": 23}}, "forms": [{"form": "A", "In": {"height_A": 0.6, "neighbours_A": {"Ru": [2.77, 2.8, 2.81, 2.97, 2.97, 2.97, 2.97, 3.0, 3.0, 3.03, 3.03, 3.41, 3.43, 3.46, 3.5, 3.51, 3.51]}, "next_atom_beyond_those_A": 4.4, "Voronoi_volume_A3": 18.6, "from_the_nearest_Ru_site_A": 0.41, "Bader_charge_e": 0.63}, "Ru_atom_farthest_off_a_site": {"height_A": 0.49, "neighbours_A": {"Ru": [2.14, 2.49, 2.54, 2.54, 2.59, 2.59, 2.62, 2.62, 2.69]}, "next_atom_beyond_those_A": 3.46, "Voronoi_volume_A3": 13.3, "from_the_nearest_Ru_site_A": 1.49}, "In_to_that_A": 4.41, "host_atoms_well_off_their_sites": 1, "over_the_lowest_form_eV": {"r²SCAN": 0.0}}, {"form": "B", "In": {"height_A": 2.13, "neighbours_A": {"Ru": [2.6, 2.63, 2.66, 2.73, 2.76, 2.84, 2.87, 3.02, 3.05, 3.07, 3.1]}, "next_atom_beyond_those_A": 3.45, "Voronoi_volume_A3": 16.9, "from_the_nearest_Ru_site_A": 0.3, "Bader_charge_e": 0.55}, "Ru_atom_farthest_off_a_site": {"height_A": 0.47, "neighbours_A": {"Ru": [2.16, 2.49, 2.55, 2.56, 2.58, 2.59, 2.64, 2.67, 2.71]}, "next_atom_beyond_those_A": 3.51, "Voronoi_volume_A3": 13.6, "from_the_nearest_Ru_site_A": 1.46}, "In_to_that_A": 3.6, "host_atoms_well_off_their_sites": 2, "over_the_lowest_form_eV": {"r²SCAN": 1.18}}, {"form": "C", "In": {"height_A": 0.84, "neighbours_A": {"Ru": [2.64, 2.68, 2.73, 2.73, 2.76, 2.77, 2.78, 2.78, 2.85, 2.88, 2.91, 3.07]}, "next_atom_beyond_those_A": 3.41, "Voronoi_volume_A3": 15.6, "from_the_nearest_Ru_site_A": 0.05, "Bader_charge_e": 0.58}, "Ru_atom_farthest_off_a_site": {"height_A": 0.5, "neighbours_A": {"Ru": [2.15, 2.49, 2.52, 2.56, 2.58, 2.58, 2.64, 2.65], "In": [2.64]}, "next_atom_beyond_those_A": 3.39, "Voronoi_volume_A3": 13.1, "from_the_nearest_Ru_site_A": 1.52}, "In_to_that_A": 2.64, "host_atoms_well_off_their_sites": 1, "over_the_lowest_form_eV": {"r²SCAN": 1.59}}, {"form": "D", "In": {"height_A": 1.78, "neighbours_A": {"Ru": [2.5, 2.63, 2.63, 2.63, 2.7, 2.77, 2.77, 2.78, 2.87, 3.02, 3.08]}, "next_atom_beyond_those_A": 3.37, "Voronoi_volume_A3": 15.5, "from_the_nearest_Ru_site_A": 0.12, "Bader_charge_e": 0.54}, "Ru_atom_farthest_off_a_site": {"height_A": 0.48, "neighbours_A": {"Ru": [2.16, 2.48, 2.51, 2.56, 2.59, 2.6, 2.63, 2.69, 2.69]}, "next_atom_beyond_those_A": 3.37, "Voronoi_volume_A3": 13.4, "from_the_nearest_Ru_site_A": 1.49}, "In_to_that_A": 3.37, "host_atoms_well_off_their_sites": 2, "over_the_lowest_form_eV": {"r²SCAN": 1.67}}, {"form": "E", "In": {"height_A": 1.67, "neighbours_A": {"Ru": [2.37, 2.51, 2.56, 2.6, 2.65, 2.66, 2.67, 2.78, 2.81]}, "next_atom_beyond_those_A": 3.47, "Voronoi_volume_A3": 14.8, "from_the_nearest_Ru_site_A": 0.69, "Bader_charge_e": 0.51}, "Ru_atom_farthest_off_a_site": {"height_A": 0.66, "neighbours_A": {"In": [2.37], "Ru": [2.38, 2.44, 2.46, 2.49, 2.63, 2.65, 2.7, 2.76]}, "next_atom_beyond_those_A": 3.31, "Voronoi_volume_A3": 13.3, "from_the_nearest_Ru_site_A": 1.68}, "In_to_that_A": 2.37, "host_atoms_well_off_their_sites": 2, "over_the_lowest_form_eV": {"r²SCAN": 2.48}}, {"form": "F", "In": {"height_A": 1.06, "neighbours_A": {"Ru": [2.61, 2.66, 2.73, 2.73, 2.73, 2.8, 2.82, 2.98, 3.08, 3.12]}, "next_atom_beyond_those_A": 3.41, "Voronoi_volume_A3": 18.4, "from_the_nearest_Ru_site_A": 0.26, "Bader_charge_e": 0.57}, "Ru_atom_farthest_off_a_site": {"height_A": 0.55, "neighbours_A": {"Ru": [2.19, 2.44, 2.48, 2.5, 2.58, 2.65, 2.81], "In": [2.61]}, "next_atom_beyond_those_A": 3.29, "Voronoi_volume_A3": 14.6, "from_the_nearest_Ru_site_A": 1.58}, "In_to_that_A": 2.61, "host_atoms_well_off_their_sites": 2, "over_the_lowest_form_eV": {"r²SCAN": 3.59}}, {"form": "G", "In": {"height_A": 1.73, "neighbours_A": {"Ru": [2.51, 2.64, 2.67, 2.68, 2.73, 2.76, 2.8, 2.81, 2.81, 2.89]}, "next_atom_beyond_those_A": 3.22, "Voronoi_volume_A3": 16.3, "from_the_nearest_Ru_site_A": 0.16, "Bader_charge_e": 0.57}, "Ru_atom_farthest_off_a_site": {"height_A": 0.49, "neighbours_A": {"Ru": [2.15, 2.5, 2.56, 2.57, 2.59, 2.64, 2.64, 2.64, 2.66]}, "next_atom_beyond_those_A": 3.4, "Voronoi_volume_A3": 13.6, "from_the_nearest_Ru_site_A": 1.5}, "In_to_that_A": 3.49, "host_atoms_well_off_their_sites": 2, "over_the_lowest_form_eV": {"r²SCAN": 3.83}}], "main_hops": [{"hop": 1, "between_forms": ["B", "E"], "atoms_that_move_A": [["Ru", 2.47], ["In", 2.31]], "In_at_the_top": {"height_A": 1.73, "neighbours_A": {"Ru": [2.41, 2.5, 2.56, 2.56, 2.6, 2.76, 2.81, 2.99, 3.04]}, "next_atom_beyond_those_A": 3.31, "Voronoi_volume_A3": 15.4, "Bader_charge_e": 0.52}, "top_over_its_two_ends_eV": {"r²SCAN": [1.9, 0.6]}, "top_over_the_lowest_form_eV": {"r²SCAN": 3.08}}, {"hop": 2, "between_forms": ["F", "C"], "atoms_that_move_A": [["Ru", 2.41], ["In", 2.35]], "In_at_the_top": {"height_A": 0.87, "neighbours_A": {"Ru": [2.56, 2.58, 2.6, 2.66, 2.88, 3.04, 3.2]}, "next_atom_beyond_those_A": 3.28, "Voronoi_volume_A3": 19.2, "Bader_charge_e": 0.6}, "top_over_its_two_ends_eV": {"r²SCAN": [0.61, 2.61]}, "top_over_the_lowest_form_eV": {"r²SCAN": 4.2}}, {"hop": 3, "between_forms": ["G", "D"], "atoms_that_move_A": [["Ru", 2.61], ["Ru", 1.54]], "Ru_at_the_top": {"height_A": 0.47, "neighbours_A": {"Ru": [2.23, 2.52, 2.53, 2.57, 2.57, 2.63, 2.7, 2.74], "In": [2.84]}, "next_atom_beyond_those_A": 3.49, "Voronoi_volume_A3": 14.5, "Bader_charge_e": -0.06}, "top_over_its_two_ends_eV": {"r²SCAN": [0.41, 2.57]}, "top_over_the_lowest_form_eV": {"r²SCAN": 4.24}}], "lowest_route_along_[0001]": {"hops_in_a_repeat": 3, "repeat_A": {"[0001]": 4.26, "[4-510]": 0.0}, "highest_hop": 1, "migration_barrier_eV": {"r²SCAN": 3.08, "PBEsol": 3.15, "RPBE": 2.92}}, "lowest_route_along_[4-510]": {"hops_in_a_repeat": 14, "repeat_A": {"[0001]": 0.0, "[4-510]": 7.15}, "highest_hop": 3, "migration_barrier_eV": {"r²SCAN": 4.24, "PBEsol": 4.5, "RPBE": 4.0}}}], "result": {"in the perfect crystal": {"carried_in_r²SCAN_by": "In in place of Ru, with one Ru vacancy", "activation_energy_eV": {"r²SCAN": 4.77, "PBEsol": 5.04, "RPBE": 4.43}}, "along [0001]": {"carried_in_r²SCAN_by": "In in place of Ru, with one Ru vacancy", "activation_energy_eV": {"r²SCAN": 3.53, "PBEsol": 3.73, "RPBE": 3.31}}, "along [4-510]": {"carried_in_r²SCAN_by": "In in place of Ru, with one Ru vacancy", "activation_energy_eV": {"r²SCAN": 4.54, "PBEsol": 4.78, "RPBE": 4.25}}, "segregation_energy_eV_negative_if_bound": {"r²SCAN": -1.81, "PBEsol": -1.85, "RPBE": -1.74}, "easiest_top_over_the_lowest_state_in_the_perfect_crystal_eV": {"r²SCAN": 1.72, "PBEsol": 1.88, "RPBE": 1.56}, "easiest_direction_less_the_perfect_crystal_eV": {"r²SCAN": -1.24, "PBEsol": -1.31, "RPBE": -1.12}, "agreement": "The methods agree on the sign. In r²SCAN, PBEsol and RPBE the activation energy is lower along the boundary. They span 0.19 eV, or 15% of the largest.", "with_the_segregation_energy_counted": {"about": "That difference plus the segregation energy is the change in the activation energy of the flux of In, while it's dilute and in equilibrium with the perfect crystal. A strongly bound one soon fills its sites, and then gains less.", "easiest_direction_less_the_perfect_crystal_eV": {"r²SCAN": -3.05, "PBEsol": -3.16, "RPBE": -2.87}, "agreement": "The methods agree on the sign. In r²SCAN, PBEsol and RPBE that flux has a lower activation energy along the boundary. They span 0.29 eV, or 9% of the largest."}, "log10_rates": {"about": "The common logarithm of (kT/h) exp(−E/kT), per second, with that activation energy as E. The prefactor is assumed, and entropies and correlation are left out, so it may be off by a few powers of ten.", "at_100_C": {"easiest direction": {"r²SCAN": -34.8, "PBEsol": -37.5, "RPBE": -31.8, "spread": 5.7}, "perfect crystal": {"r²SCAN": -51.5, "PBEsol": -55.2, "RPBE": -46.9, "spread": 8.3}}, "at_400_C": {"easiest direction": {"r²SCAN": -13.3, "PBEsol": -14.8, "RPBE": -11.6, "spread": 3.2}, "perfect crystal": {"r²SCAN": -22.6, "PBEsol": -24.6, "RPBE": -20.0, "spread": 4.6}}}}, "structures": {"of": "In in place of Ru, with one Ru vacancy, at the boundary, relaxed in r²SCAN", "cell_A": [[4.2623, 7.1544, 0.0], [-4.2623, 7.1544, 0.0], [0.0, 0.0, 24.4834]], "boundary_at_z_A": 12.24, "symbols": "Ru Ru Ru Ru Ru Ru Ru Ru Ru Ru Ru Ru Ru Ru Ru Ru Ru Ru Ru Ru Ru Ru Ru Ru Ru Ru Ru Ru Ru Ru Ru Ru Ru Ru Ru Ru Ru Ru Ru Ru Ru Ru Ru Ru Ru Ru Ru Ru Ru Ru Ru Ru Ru Ru Ru Ru Ru Ru Ru Ru Ru Ru Ru Ru Ru Ru Ru Ru Ru Ru Ru Ru Ru Ru Ru Ru Ru Ru Ru Ru Ru Ru Ru Ru Ru Ru Ru Ru Ru Ru Ru Ru Ru Ru Ru Ru Ru Ru Ru Ru Ru Ru Ru Ru Ru Ru In", "lowest_form_A": [[1.07, 2.71, 0.56], [3.2, 4.31, 0.59], [1.07, 0.13, 0.99], [3.2, 1.68, 1.77], [1.07, 2.33, 22.51], [3.2, 6.45, 23.43], [1.07, 4.99, 23.68], [3.2, 1.66, 23.88], [1.07, 9.87, 0.56], [3.2, 11.46, 0.59], [1.07, 7.28, 0.99], [3.2, 8.84, 1.77], [1.07, 9.48, 22.51], [3.2, 13.6, 23.43], [1.07, 12.14, 23.68], [3.2, 8.81, 23.88], [1.07, 4.8, 2.08], [3.2, 6.29, 2.35], [1.07, 2.22, 3.14], [3.2, 3.77, 3.31], [1.07, 6.83, 3.85], [3.2, 1.19, 4.3], [1.07, 4.27, 4.79], [3.19, 5.81, 5.06], [1.07, 1.7, 5.76], [3.19, 3.23, 6.0], [1.07, 6.31, 6.58], [3.19, 0.68, 6.95], [1.07, 3.76, 7.48], [3.2, 5.28, 7.69], [1.07, 1.23, 8.44], [3.2, 2.73, 8.7], [1.07, 5.78, 9.18], [3.17, 0.16, 9.6], [1.07, 3.21, 10.18], [3.2, 4.77, 10.31], [1.07, 0.74, 11.28], [3.2, 2.16, 11.45], [3.19, 4.49, 12.74], [1.07, 2.91, 12.83], [3.31, 7.05, 13.28], [1.07, 5.52, 13.82], [3.2, 2.4, 14.29], [1.07, 0.92, 14.6], [3.19, 4.96, 15.33], [1.07, 3.43, 15.51], [3.2, 0.35, 16.06], [1.07, 5.98, 16.42], [3.19, 2.89, 17.0], [1.07, 1.36, 17.26], [3.19, 5.46, 17.94], [1.07, 3.92, 18.21], [3.2, 0.84, 18.74], [1.07, 6.46, 19.14], [3.2, 3.39, 19.67], [1.07, 1.86, 19.9], [3.2, 5.93, 20.62], [1.07, 4.4, 20.9], [3.2, 1.34, 21.34], [1.07, 6.97, 21.78], [3.2, 3.91, 22.4], [1.07, 11.96, 2.08], [3.2, 13.45, 2.35], [1.07, 9.37, 3.14], [3.2, 10.92, 3.31], [1.07, 13.98, 3.85], [3.2, 8.34, 4.3], [1.07, 11.42, 4.78], [3.2, 12.97, 5.06], [1.07, 8.84, 5.77], [3.2, 10.39, 6.0], [1.07, 13.47, 6.54], [3.2, 7.83, 6.95], [1.07, 10.91, 7.46], [3.2, 12.44, 7.69], [1.07, 8.37, 8.4], [3.2, 9.89, 8.7], [1.07, 12.93, 9.12], [3.22, 7.32, 9.6], [1.07, 10.4, 10.15], [3.2, 11.93, 10.32], [3.2, 9.32, 11.45], [1.06, 12.67, 11.62], [3.2, 11.65, 12.74], [1.07, 10.12, 12.86], [3.08, 14.21, 13.28], [1.07, 12.6, 14.01], [3.19, 9.55, 14.3], [1.06, 8.04, 14.58], [3.2, 12.11, 15.33], [1.06, 10.57, 15.55], [3.2, 7.5, 16.06], [1.07, 13.14, 16.5], [3.2, 10.05, 17.0], [1.07, 8.49, 17.26], [3.21, 12.62, 17.94], [1.07, 11.08, 18.22], [3.2, 7.99, 18.74], [1.07, 13.62, 19.15], [3.2, 10.54, 19.67], [1.07, 9.01, 19.9], [3.2, 13.08, 20.62], [1.07, 11.55, 20.91], [3.2, 8.49, 21.34], [1.07, 14.12, 21.78], [3.2, 11.06, 22.4], [1.07, 7.38, 11.54]], "top_of_the_easiest_route_A": [[1.07, 2.71, 0.56], [3.2, 4.31, 0.59], [1.07, 0.13, 0.99], [3.2, 1.68, 1.77], [1.07, 2.33, 22.51], [3.2, 6.45, 23.43], [1.07, 4.99, 23.68], [3.2, 1.66, 23.88], [1.07, 9.87, 0.56], [3.2, 11.46, 0.59], [1.07, 7.28, 0.99], [3.2, 8.84, 1.77], [1.07, 9.48, 22.51], [3.2, 13.6, 23.43], [1.07, 12.14, 23.68], [3.2, 8.81, 23.88], [1.07, 4.8, 2.08], [3.2, 6.29, 2.35], [1.06, 2.22, 3.14], [3.2, 3.77, 3.31], [1.07, 6.83, 3.84], [3.2, 1.19, 4.28], [1.07, 4.27, 4.78], [3.2, 5.81, 5.04], [1.06, 1.69, 5.75], [3.2, 3.22, 6.01], [1.07, 6.32, 6.54], [3.19, 0.68, 6.9], [1.07, 3.74, 7.46], [3.2, 5.27, 7.65], [1.07, 1.23, 8.4], [3.2, 2.72, 8.69], [1.09, 5.75, 9.13], [3.22, 0.1, 9.46], [1.02, 3.24, 10.21], [3.18, 4.75, 10.29], [1.14, 6.48, 11.56], [3.16, 4.48, 12.7], [1.0, 3.0, 12.85], [3.21, 6.98, 13.3], [1.08, 5.48, 13.89], [3.2, 2.42, 14.31], [1.06, 0.94, 14.59], [3.19, 4.96, 15.35], [1.06, 3.42, 15.55], [3.19, 0.36, 16.08], [1.07, 5.99, 16.46], [3.19, 2.9, 17.0], [1.06, 1.36, 17.27], [3.19, 5.47, 17.95], [1.07, 3.93, 18.22], [3.2, 0.84, 18.76], [1.06, 6.47, 19.16], [3.2, 3.4, 19.68], [1.06, 1.87, 19.91], [3.2, 5.93, 20.63], [1.06, 4.4, 20.91], [3.2, 1.34, 21.34], [1.06, 6.97, 21.79], [3.2, 3.91, 22.4], [1.07, 11.96, 2.08], [3.2, 13.45, 2.35], [1.07, 9.37, 3.14], [3.2, 10.92, 3.31], [1.07, 13.98, 3.84], [3.2, 8.34, 4.3], [1.07, 11.42, 4.77], [3.2, 12.96, 5.04], [1.07, 8.84, 5.76], [3.2, 10.38, 6.0], [1.06, 13.48, 6.51], [3.2, 7.82, 6.94], [1.07, 10.92, 7.46], [3.2, 12.43, 7.66], [1.08, 8.36, 8.41], [3.2, 9.88, 8.69], [1.03, 12.96, 9.09], [3.16, 7.27, 9.73], [1.11, 10.44, 10.11], [3.23, 11.96, 10.3], [0.07, 8.52, 11.37], [3.04, 9.22, 11.49], [1.02, 12.61, 11.58], [3.21, 11.68, 12.72], [1.09, 10.22, 12.92], [3.21, 14.15, 13.43], [1.05, 12.65, 14.0], [3.19, 9.56, 14.3], [1.06, 8.08, 14.6], [3.21, 12.12, 15.35], [1.07, 10.59, 15.56], [3.2, 7.51, 16.06], [1.06, 13.15, 16.51], [3.19, 10.05, 17.02], [1.06, 8.51, 17.27], [3.2, 12.62, 17.96], [1.06, 11.09, 18.23], [3.2, 8.0, 18.75], [1.06, 13.62, 19.16], [3.2, 10.55, 19.68], [1.06, 9.02, 19.91], [3.2, 13.08, 20.63], [1.07, 11.56, 20.92], [3.2, 8.49, 21.34], [1.06, 14.12, 21.79], [3.2, 11.06, 22.4], [1.43, 0.85, 11.41]]}, "notes_on_the_results": {"doubts": ["For In in place of Ru, with one Ru vacancy, at the boundary: its highest hop along [4-510] moves 3 atoms at once, by 7.2 Å in all, in a cell only 8.3 Å wide, so its barrier may depend on that width.", "For In as an interstitial, or on a site beside an interstitial Ru atom, at the boundary: in this narrow cell it can travel through its periodic image, by a closed row of displaced atoms or by leaving a part of itself behind, which is no lone defect's route. Such forms, and the hops whose proposed paths do so, were set aside. ", "For In as an interstitial, or on a site beside an interstitial Ru atom, at the boundary: at its highest point along [4-510] the two sides have sheared by 0.5 Å, which one defect couldn't do to a wide boundary, so that barrier may depend on the cell's width."]}, "run_times": ["search for forms and paths on the learned potential PET-MAD, 32 runs (95 to 109 atoms): 1 to 2,352 s each on 8 vCPUs (AMD EPYC, Intel Xeon).", "search for forms and paths on the learned potential PET-MAD, 3 runs (107 to 109 atoms): 1,756 to 5,012 s each on 16 vCPUs (AMD EPYC).", "force constants on the learned potential PET-MAD, from which DFT's optimiser starts, 23 runs (107 to 109 atoms): 25 to 186 s each on 8 vCPUs (AMD EPYC, Intel Xeon).", "r²SCAN relaxations of forms, paths and saddles in the DFT code, 31 runs (107 to 109 atoms): 11 to 282 s each on one H100.", "r²SCAN single point, with a search for lower electronic states, in the DFT code, 21 runs (107 to 109 atoms): 35 to 50 s each on one H100.", "PBEsol stresses of the perfect crystal, for its lattice, in the DFT code (2 atoms): 13 s on 16 vCPUs (AMD EPYC).", "PBEsol single point, with a search for lower electronic states, in the DFT code, 14 runs (95 to 109 atoms): 238 to 784 s each on 8 vCPUs (AMD EPYC, AMD EPYC 9755, Intel Xeon).", "RPBE stresses of the perfect crystal, for its lattice, in the DFT code (2 atoms): 13 s on 16 vCPUs (AMD EPYC).", "RPBE single point, with a search for lower electronic states, in the DFT code, 14 runs (95 to 109 atoms): 251 to 1,172 s each on 8 vCPUs (AMD EPYC, AMD EPYC 9755, Intel Xeon).", "r²SCAN single point, with a search for lower electronic states, in the DFT code (108 atoms): 37 s on one H200.", "r²SCAN relaxations of forms, paths and saddles in the DFT code, 7 runs (95 to 96 atoms): 210 to 644 s each on 8 vCPUs (AMD EPYC 9755).", "r²SCAN single point, with a search for lower electronic states, in the DFT code, 7 runs (95 to 96 atoms): 676 to 1,070 s each on 8 vCPUs (AMD EPYC, AMD EPYC 9755)."]}